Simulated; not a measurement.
{"formula": "Na3(SeO4)F", "space_group": "P-43m", "property": "Bader charges", "method": {"name": "r²SCAN, with Bader's analysis of the density", "program": "our DFT code", "known_error": "In our tests on over 100 crystals, our DFT code's and VASP's mean charges of an element differed by 0.01 e in the median, and by about 0.3 e at most, in perchlorates, where our DFT code's match a calculation with all the electrons."}, "notes": ["A Bader charge is not an oxidation state: in a salt it's usually smaller, and in an alloy it also counts how the atoms share the space.", "Our own script averages the atoms' charges, and gives any maximum of the density on a bond between two like atoms of a non-metal or metalloid to those atoms.", "The remaining notes are on the crystal's structure and ground state.", "The gap in r²SCAN is typically 20 to 30% too narrow, by our tests."], "structure": {"cell": {"a": 4.998}, "sites": [["Na", "3c", 0, 0.5, 0.5], ["Se", "1a", 0, 0, 0], ["O", "4e", 0.19, 0.19, 0.19], ["F", "1b", 0.5, 0.5, 0.5]], "relaxed_in": "r²SCAN", "starting_structure": "a calculated one, made by putting other elements into a structure from the Materials Project or the Crystallography Open Database and relaxing it with the learned potential PET-OMat"}, "values": {"mean_charges_e": {"Na": 0.9, "Se": 2.95, "O": -1.19, "F": -0.88}, "mean_basin_volumes_Å3": {"Na": 8.9, "Se": 8.7, "O": 17.8, "F": 18.3}}, "ground_state": {"method": "r²SCAN", "program": "our DFT code", "energy_above_hull_meV_per_atom": 38, "magnetic_order": "none"}, "run_times": {"this_property": ["Our DFT code, r²SCAN single point with Bader charges (9 atoms, 500 k-points): 18 s on 4 vCPUs (Intel Xeon)."]}}